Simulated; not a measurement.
{"title": "H• breaking the Si–Si back bond of (*Si)₂(*SiBr)SiBr, on Si(100)-(2×1), with one Br on each dimer atom", "sort": "a radical's attack on a back bond", "process": "chemical etching, by neutral molecules or atoms in a vacuum, with no ions, light or solvent", "equation": "(*Si)₂(*SiBr)SiBr + H(g) → (*Si)(*SiBr)SiHBr + *Si•", "notation": "A star marks an atom that is bound to the rest of the solid, a dot a dangling bond, and (g) one molecule or atom in the gas.", "surface": "Si(100)-(2×1), with one Br on each dimer atom.", "molecules": ["H, hydrogen atom"], "series": [{"series": "A radical breaks one of a surface atom's bonds (the surface: Si(100)-(2×1), with one Br on each dimer atom; the site: 1; the bond: to *Si (a back bond); the atom's end groups: Br; the atom's bonds to the solid: 3; the atom that the radical attacks: the reacting one)", "what_changes": "the etchant", "here": "H"}, {"series": "A radical breaks one of a surface atom's bonds (the etchant: H; the surface: Si(100)-(2×1), with one Br on each dimer atom; the site: 1; the atom's end groups: Br; the atom's bonds to the solid: 3; the atom that the radical attacks: the reacting one; the kind of bond: one to the solid)", "what_changes": "the bond", "here": "to *Si (a back bond)"}, {"series": "A radical breaks one of a surface atom's bonds (the etchant: H; the atom's end groups: Br; the atom's bonds to the solid: 3; the atom that the radical attacks: the reacting one; the kind of bond: one to the solid)", "what_changes": "the surface and its site, and where an atom has unlike bonds the one that breaks", "here": "Si(100)-(2×1), with one Br on each dimer atom; site 1; (*Si)₂(*SiBr)SiBr; bond to *Si (a back bond)"}, {"series": "A radical breaks one of a surface atom's bonds (the etchant: H; the surface: Si(100)-(2×1), with one Br on each dimer atom; the site: 1; the atom's end groups at first: Br; the atom that the radical attacks: the reacting one; the kind of bond: one to the solid; the earlier steps' gas: Br₂)", "what_changes": "the number of earlier steps on that atom, and where an atom has unlike bonds the one that breaks", "here": "0, (*Si)₂(*SiBr)SiBr, bond to *Si (a back bond)"}, {"series": "A radical breaks one of a surface atom's bonds (the etchant: H; the surface: Si(100)-(2×1), with one X on each dimer atom; the site: 1; the bond: to *Si (a back bond); the atom's end groups: X; the atom's bonds to the solid: 3; the atom that the radical attacks: the reacting one)", "what_changes": "the halogen X", "here": "Br"}], "method": {"slab": "The slab was cut from the bulk crystal, with 7 atomic layers and an H-capped back. The lowest 2 layers and their H are held. For this record DFT relaxed all but the 32 held atoms of the slab's 80 (Si₅₆H₁₆Br₈), in a periodic cell of 10.87 by 10.87 Å at 90° (1.18 nm²) that is 27.5 Å high.", "dft": "Plane-wave PAW DFT, with a cutoff of 510 eV (around which the plane waves fade out), a 2×2 mesh of k-points shifted from Γ by 0.5 and 0.5 of a step, Gaussian smearing of 0.01 eV and a dipole correction. Each gas is one molecule in a box, at the same cutoff. Structures were converged on r²SCAN+rVV10's own forces, to 0.03 eV/Å unless a doubt says otherwise, by our optimiser, in which a learned potential only chooses the next point. Each energy is then a single point with a search for lower electronic states, magnetic ones included. The values in HSE06-D3(BJ), rev-vdW-DF2 and RPBE are such single points on r²SCAN+rVV10's structures, and not those methods' own minima or saddles. RPBE has no dispersion term, so can put a state that dispersion binds, as it does a large adsorbed molecule, far too high.", "search": "Paths were searched with the potential PET-MAD (PET-MAD-S 1.6, learned from r²SCAN without spin), with D3(BJ) added. From 2 choices of reacting atoms it relaxed 100 poses with the bonds half made, tried to climb from 9 of them to saddles, and drove the bonds from 26 other starts, and found 2 paths, repeats included. The lowest paths, if any, were then tried in DFT. Each saddle has a negative curvature in DFT, and was followed down on both sides. A lower path, or another reaction altogether, may exist. Any barrier between the gas and the path's start wasn't searched for in DFT. Beside those counts, a second search from 27 new starts, with another learned potential, offered DFT one further path. Paths that begin after some other reaction were refused. That was so for 10 of the first search's tries, so another reaction may come first. The lowest product was also sought by a second search, from new starts. Products with no other broken bond were also sought from every side of the bond. DFT's best path from those searches began with the radical already bound, with its top at -0.54 eV from the reactants apart in r²SCAN+rVV10. In a further try DFT led the etchant to the bond along 5 open lines, which PET-MAD had helped to choose. On a line, one of the etchant's atoms was held near points 0.2 Å apart while the rest relaxed roughly, and was then let go. Saddles were sought freely from the humps of any line that ended as asked. Of 5 starts, 2 gave the step's new bonds with no other change, and 3 took the etchant to another atom or bond. On 1 line of the former, the saddle that was found led elsewhere. The path that is given came from that try.", "clusters": "A value “on a cluster” is the slab's in HSE06-D3(BJ), plus the named method's less HSE06-D3(BJ)'s on H16BrSi9, which is cut from each structure around the reacting atoms, with H on its 15 cut bonds. A gas is its own cluster. Those runs are the DFT code's, all-electron and scalar-relativistic, with the functionals in x2c-TZVPPall with added diffuse functions, and with no counterpoise correction. CCSD(T) is on restricted Hartree–Fock orbitals, with a frozen core and frozen natural orbitals, in x2c-TZVPPall, and MP2 adds the step to x2c-QZVPPall with diffuse functions, without extrapolating. Whatever the cluster leaves out, such as most of a molecule's binding by dispersion, stays the hybrid's. As a test of the cut, the change from r²SCAN+rVV10 to HSE06-D3(BJ) in the reaction energy differs by 0.04 eV between cluster and slab, or 5% of that value.", "zero_point_terms": "They are harmonic, from the vibrations of 9 atoms at and around the reacting bonds, with all the others held.", "warnings": "The optimiser's points go through the program's interface for dynamics, which can warn of a trajectory's energy whenever the search jumps to an unrelated structure. A real change of electronic state at a given structure shows against its single point, and is then listed as a doubt."}, "known_errors": ["For five abstractions of H from silanes and germane by H or Br atoms in the gas, whose measured activation energies are 0.03 to 0.22 eV, r²SCAN+rVV10 and HSE06-D3(BJ) gave no barrier, and CCSD(T) on r²SCAN+rVV10's paths was 67% too low, so all missed our mark. The highest step of one atom's removal didn't predict the measured activation energies of eight whole etches of Si and SiO₂, and missed our mark. Three of those, all by halogens or their atoms, had a stage for which no path to a stable product was found, and the other five were off by 0.8 eV on average (about 80%).", "In a random 44 steps with a whole barrier, a harder search from another seed moved that by a mean 0.04 eV (3%), and lowered no highest saddle by over 0.05 eV, but in two it found only a barrier 0.3 or 0.5 eV (5 or 48%) higher. Of eight with a partial or stray path, it lowered one by 1.05 eV (75% of those barriers' mean). Of 11 with no barrier, it gave a saddle in one. ", "Energies are electronic ones, extrapolated to no smearing, with no zero-point, thermal or entropy terms and no spin–orbit coupling. They hold for this slab and coverage, and the slab's size wasn't varied for this case.", "A radical's barrier depends on the side from which it comes, and even a harder search can miss the best side. "], "doubts": ["Semilocal DFT spreads an unpaired electron too widely, which usually lowers a radical's barriers, and can remove them.", "Some of these results are doubtful; see the notes after them."], "reacting_bonds": {"mechanism_searched": "The radical binds to the reacting Si atom, and the bond parts. An attack on the bond's other atom is another step.", "site_and_mechanism": "directly", "bonds_to_form": ["Si49–H81"], "bonds_to_break": ["Si49–Si41"]}, "outcome": "One saddle was found on the path. A free etchant may well be drawn to another atom first.", "values": [{"quantity": "barrier", "definition": "The energy of the saddle less that of the path's start.", "eV": {"r²SCAN+rVV10": 0.03, "CCSD(T) on a cluster": 0.07, "HSE06-D3(BJ)": 0.06, "rev-vdW-DF2": 0.03, "RPBE": 0.14, "ωB97M-V on a cluster": 0.08}, "agreement": "The slab's 3 methods with dispersion span 0.03 eV.", "zero_point_term_to_add_eV": {"r²SCAN+rVV10": 0.01}}, {"quantity": "saddle's energy from the gas", "definition": "The energy of the saddle less that of the reactants apart. It's negative where the saddle lies below the gas's level.", "eV": {"r²SCAN+rVV10": -0.06, "CCSD(T) on a cluster": 0.04, "HSE06-D3(BJ)": 0.03, "rev-vdW-DF2": -0.05, "RPBE": 0.22, "ωB97M-V on a cluster": 0.08}, "agreement": "The slab's 3 methods with dispersion lie on both sides of zero, and span 0.09 eV. RPBE, without dispersion, has the opposite sign to r²SCAN+rVV10. CCSD(T) on a cluster has the opposite sign to r²SCAN+rVV10. ωB97M-V on a cluster has the opposite sign to r²SCAN+rVV10.", "zero_point_term_to_add_eV": {"r²SCAN+rVV10": 0.04}}, {"quantity": "reverse barrier", "definition": "The energy of the saddle less that of the path's end.", "eV": {"r²SCAN+rVV10": 0.73, "CCSD(T) on a cluster": 0.75, "HSE06-D3(BJ)": 0.77, "rev-vdW-DF2": 0.83, "RPBE": 0.72, "ωB97M-V on a cluster": 0.86}, "agreement": "The slab's 3 methods with dispersion span 0.10 eV, or 14% of r²SCAN+rVV10's value.", "zero_point_term_to_add_eV": {"r²SCAN+rVV10": -0.16}}, {"quantity": "largest rise", "definition": "Each method's own largest rise from one state to a later one, between the reactants and the products, among the states that it calculated. In r²SCAN+rVV10 it's from the path's start to the saddle.", "eV": {"r²SCAN+rVV10": 0.03, "CCSD(T) on a cluster": 0.07, "HSE06-D3(BJ)": 0.06, "rev-vdW-DF2": 0.03, "RPBE": 0.22, "ωB97M-V on a cluster": 0.08}, "agreement": "The slab's 3 methods with dispersion span 0.03 eV.", "zero_point_term_to_add_eV": {"r²SCAN+rVV10": 0.01}}, {"quantity": "adsorption energy", "definition": "The energy of the path's start less that of the reactants apart. It's negative where the gas binds, before it reacts. Only places near the reacting sites were searched.", "eV": {"r²SCAN+rVV10": -0.09, "CCSD(T) on a cluster": -0.03, "HSE06-D3(BJ)": -0.03, "rev-vdW-DF2": -0.08, "RPBE": 0.09, "ωB97M-V on a cluster": 0.0}, "agreement": "The slab's 3 methods with dispersion agree on the sign, and span 0.06 eV. RPBE, without dispersion, has the opposite sign to r²SCAN+rVV10.", "zero_point_term_to_add_eV": {"r²SCAN+rVV10": 0.03}}, {"quantity": "reaction energy", "definition": "The energy of the path's end less that of the reactants apart. It's negative where the step releases energy. The product is the minimum in which this path ends, and may not be the lowest.", "eV": {"r²SCAN+rVV10": -0.8, "CCSD(T) on a cluster": -0.71, "HSE06-D3(BJ)": -0.74, "rev-vdW-DF2": -0.89, "RPBE": -0.49, "ωB97M-V on a cluster": -0.78}, "agreement": "The slab's 3 methods with dispersion agree on the sign, and span 0.15 eV, or 19% of r²SCAN+rVV10's value. RPBE, without dispersion, has the same sign as r²SCAN+rVV10.", "zero_point_term_to_add_eV": {"r²SCAN+rVV10": 0.2}}], "rate_constants": {"about": "log₁₀ of rates in s⁻¹ over one saddle at one site, by harmonic transition-state theory. Each takes its method's energies, and r²SCAN+rVV10's quantum vibrations of the atoms that the zero-point terms cover, with those under 50 cm⁻¹ raised to that. The spread is that of the methods with dispersion. It isn't the whole error, since tunnelling, other paths, anharmonic motion and the other atoms' entropy are left out. None is given where a barrier is too low for the theory, or from a molecule that the method binds by under 3kT. They haven't been checked against measurements, and aren't rates of growth or etching.", "tables": [{"of": "From the gas over the saddle. It's for a free site and an ideal gas at 1 Torr, and holds while adsorbed molecules mostly desorb again. None is given where they would mostly fill the site.", "rates": [{"celsius": 25, "log10_per_second": {"r²SCAN+rVV10": null, "CCSD(T) on a cluster": 4.1, "HSE06-D3(BJ)": 4.3, "rev-vdW-DF2": 5.7, "RPBE": 1.1, "ωB97M-V on a cluster": 3.4}}, {"celsius": 250, "log10_per_second": {"r²SCAN+rVV10": 5.6, "CCSD(T) on a cluster": 4.6, "HSE06-D3(BJ)": 4.7, "rev-vdW-DF2": 5.5, "RPBE": 2.9, "ωB97M-V on a cluster": 4.2}, "spread_in_decades": 1.4}, {"celsius": 600, "log10_per_second": {"r²SCAN+rVV10": 5.5, "CCSD(T) on a cluster": 4.9, "HSE06-D3(BJ)": 5.0, "rev-vdW-DF2": 5.4, "RPBE": 3.8, "ωB97M-V on a cluster": 4.6}, "spread_in_decades": 0.9}]}, {"of": "Backwards from the path's end over the saddle.", "rates": [{"celsius": 25, "log10_per_second": {"r²SCAN+rVV10": 2.9, "CCSD(T) on a cluster": 2.6, "HSE06-D3(BJ)": 2.3, "rev-vdW-DF2": 1.3, "RPBE": 3.2, "ωB97M-V on a cluster": 0.7}, "spread_in_decades": 2.2}, {"celsius": 250, "log10_per_second": {"r²SCAN+rVV10": 7.4, "CCSD(T) on a cluster": 7.2, "HSE06-D3(BJ)": 7.0, "rev-vdW-DF2": 6.4, "RPBE": 7.6, "ωB97M-V on a cluster": 6.1}, "spread_in_decades": 1.3}, {"celsius": 600, "log10_per_second": {"r²SCAN+rVV10": 9.8, "CCSD(T) on a cluster": 9.7, "HSE06-D3(BJ)": 9.6, "rev-vdW-DF2": 9.3, "RPBE": 10.0, "ωB97M-V on a cluster": 9.1}, "spread_in_decades": 0.7}]}]}, "notes": ["Where two minima follow each other on the path, the saddle between them wasn't located. They can differ in conformation or in bonding.", "Si49–Si41 parted between intermediate 1 and the path's end, along a rough scan that rose by 0.02 eV at most and stayed below the highest saddle.", "A separate search over sites and conformers found no product of this equation alone that lies more than 0.05 eV below this path's.", "rev-vdW-DF2's values are less sure, since the program warned of intermediate 1 (unconfirmed state).", "RPBE's values are less sure, since the program warned of intermediate 1 (unconfirmed state)."], "states": {"about": "All of these are r²SCAN+rVV10's, unless a key names another method. An atom's number is its place in the cell, and a bonded neighbour is any atom within about 1.3 times the sum of the covalent radii, which at a saddle can be a mere contact. Energies count from the surface before the step, with any arriving gas far away. An imaginary wavenumber is from DFT's curvature along a direction that the optimiser's model gave, so its size is a lower limit. Stiff vibrations are the harmonic ones above 1300 cm⁻¹, of the atoms around the reacting bonds alone. Bader's charges are left out where their basins were doubtful, and on a slab with covalent bonds between like atoms, where their signs can mislead. Löwdin's are on another scale, and are too positive by the electrons that their orbitals miss, as their mean shows. Atoms' moments are Hirshfeld's. A slab's gap and edges are those of the whole thin slab at its k-points, surface states and underside included, so they aren't the material's own. Those points omit Γ, so they can overstate even the slab's gap, and serve only to compare states. The dipole is the whole cell's, and is positive where its positive end is on top.", "in_order": [{"state": "the surface before the step", "is": "a minimum", "lengths_Å": {"Si49–Si41": 2.35}, "bonded_neighbours_Å": {"Si41": "Si49 2.35, Si37 2.35, Si50 2.35, Si34 2.37", "Si49": "Br73 2.22, Si48 2.35, Si41 2.35, Si52 2.42"}, "loewdin_charges_e": {"Si41": 0.0, "Si49": 0.29, "mean of all atoms": 0.04}, "gap_eV": {"r²SCAN+rVV10": 1.48, "HSE06-D3(BJ)": 1.93}, "band_edges_from_the_vacuum_eV": {"r²SCAN+rVV10": {"highest_filled": -5.95, "lowest_empty": -4.47}, "HSE06-D3(BJ)": {"highest_filled": -6.26, "lowest_empty": -4.34}}, "dipole_e_Å": -0.51}, {"state": "the arriving gas", "is": "an atom of H", "bonded_neighbours_Å": {"H81": "none"}, "loewdin_charges_e": {"H81": 0.0, "mean of all atoms": 0.0}, "moments_muB": {"molecule": 1.0, "H81": 1.0}}, {"state": "the path's start", "is": "a minimum", "energy_eV": -0.09, "lengths_Å": {"Si49–H81": 4.39, "Si49–Si41": 2.35}, "bonded_neighbours_Å": {"Si41": "Si37 2.35, Si49 2.35, Si50 2.35, Si34 2.37", "Si49": "Br73 2.22, Si41 2.35, Si48 2.35, Si52 2.42", "H81": "none"}, "loewdin_charges_e": {"Si41": 0.0, "Si49": 0.29, "H81": -0.03, "mean of all atoms": 0.04}, "moments_muB": {"cell": 1.0, "H81": 0.88}, "gap_eV": {"r²SCAN+rVV10": 1.48, "HSE06-D3(BJ)": 1.93}, "dipole_e_Å": -0.54}, {"state": "the saddle", "is": "a saddle", "energy_eV": -0.06, "lengths_Å": {"Si49–H81": 3.58, "Si49–Si41": 2.35}, "angles_deg": {"Si41–Si49–H81": 158}, "imaginary_wavenumber_per_cm": 200, "bonded_neighbours_Å": {"Si41": "Si37 2.35, Si49 2.35, Si50 2.35, Si34 2.37", "Si49": "Br73 2.22, Si41 2.35, Si48 2.35, Si52 2.42", "H81": "none"}, "loewdin_charges_e": {"Si41": 0.0, "Si49": 0.29, "H81": -0.06, "mean of all atoms": 0.04}, "moments_muB": {"cell": 1.0, "H81": 0.77}, "gap_eV": {"r²SCAN+rVV10": 1.47, "HSE06-D3(BJ)": 1.92}, "dipole_e_Å": -0.52}, {"state": "intermediate 1", "is": "a minimum", "energy_eV": -0.72, "lengths_Å": {"Si49–H81": 1.66, "Si49–Si41": 2.42}, "bonded_neighbours_Å": {"Si41": "Si37 2.35, Si50 2.36, Si34 2.38, Si49 2.42", "Si49": "H81 1.66, Br73 2.22, Si48 2.35, Si41 2.42, Si52 2.47", "H81": "Si49 1.66"}, "loewdin_charges_e": {"Si41": 0.0, "Si49": 0.35, "H81": -0.04, "mean of all atoms": 0.04}, "moments_muB": {"cell": 1.0, "Si52": 0.15, "H81": 0.15, "Si49": 0.13, "Si41": 0.12}, "gap_eV": {"r²SCAN+rVV10": 0.64, "HSE06-D3(BJ)": 0.97}, "dipole_e_Å": -0.5}, {"state": "the path's end", "is": "a minimum", "energy_eV": -0.8, "lengths_Å": {"Si49–H81": 1.49, "Si49–Si41": 3.33}, "stiff_vibrations_per_cm": [2146], "bonded_neighbours_Å": {"Si41": "Si37 2.33, Si50 2.34, Si34 2.35", "Si49": "H81 1.49, Br73 2.22, Si52 2.36, Si48 2.37", "H81": "Si49 1.49"}, "loewdin_charges_e": {"Si41": 0.01, "Si49": 0.37, "H81": -0.06, "mean of all atoms": 0.04}, "moments_muB": {"cell": 1.0, "Si41": 0.47}, "gap_eV": {"r²SCAN+rVV10": 0.76, "HSE06-D3(BJ)": 1.07}, "dipole_e_Å": -0.51}]}, "structures": {"about": "Positions in Å of the reacting groups and the atoms that hold them, with the vacuum along +z. The minima and saddles are r²SCAN+rVV10's. The slab is periodic in its plane, so two bonded atoms may be printed a cell apart.", "the path's start": "Si34 2.72 8.15 12.47; Si37 5.44 5.44 12.24; Si41 4.14 6.73 13.72; Si48 1.43 4.01 13.73; Si49 3.22 4.93 14.93; Si50 5.94 7.65 14.93; Si52 4.93 3.22 14.93; Br73 2.71 5.45 17.03; H81 2.72 2.71 18.68", "the saddle": "Si34 2.72 8.15 12.47; Si37 5.44 5.44 12.24; Si41 4.14 6.73 13.72; Si48 1.42 4.01 13.73; Si49 3.22 4.94 14.94; Si50 5.94 7.65 14.93; Si52 4.93 3.22 14.94; Br73 2.70 5.52 17.01; H81 2.70 2.72 17.70", "the path's end": "Si34 2.71 8.18 12.46; Si37 5.41 5.44 12.26; Si41 4.15 6.79 13.68; Si48 1.43 3.99 13.74; Si49 3.01 4.23 15.49; Si50 5.92 7.68 14.93; Si52 5.03 3.13 14.97; Br73 2.96 5.99 16.83; H81 2.58 3.14 16.41"}, "notes_on_the_results": {"doubts": ["At the saddle none of the step's own bonds is clearly forming or breaking: each is either well beyond a bond's length or little changed by the unstable mode, in which H81 moves most. So it's either a very loose saddle or that of another motion on the way, such as a group's turning. Values that rest on it are this path's, and a better path may lie lower."]}, "run_times": ["search for the step's paths with the learned potential PET-MAD and D3(BJ) (81 atoms): 1,433 s on 16 vCPUs (AMD EPYC).", "starts for a second search with the learned potential PET-MAD and D3(BJ) (81 atoms): 161 s on 8 vCPUs (Intel Xeon).", "searches for saddles and their ends with a learned potential, and not DFT (81 atoms): 92 s on one shared H100.", "single points on a second search's paths with the learned potential PET-MAD and D3(BJ) (81 atoms): 28 s on 4 vCPUs (Intel Xeon).", "r²SCAN+rVV10 relaxation, with the learned potential PET-MAD choosing the steps, 10 runs (80 to 81 atoms): 24 to 352 s each on 16 vCPUs (AMD EPYC, Intel Xeon).", "r²SCAN+rVV10 single point, with a search for lower electronic states, 17 runs (80 to 81 atoms): 45 to 632 s each on 16 vCPUs (AMD EPYC, Intel Xeon).", "r²SCAN+rVV10 relaxation of a molecule in the DFT code, with the learned potential PET-MAD choosing the steps (1 atoms): 36 s on 8 vCPUs (AMD EPYC).", "r²SCAN+rVV10 single point of a molecule in the DFT code, with a search for lower electronic states (1 atoms): 39 s on 8 vCPUs (AMD EPYC).", "r²SCAN+rVV10 search for saddles and their ends in the DFT code, with the learned potential PET-MAD choosing the steps, 2 runs (81 atoms): 665 to 1,837 s each on 16 vCPUs (AMD EPYC, Intel Xeon).", "search for the lowest product with the learned potential PET-MAD and D3(BJ) (81 atoms): 172 s on 16 vCPUs (AMD EPYC).", "first guesses at the step's saddles with the learned potential PET-MAD and D3(BJ) (81 atoms): 160 s on 16 vCPUs (AMD EPYC).", "relaxations with a learned potential, and not DFT (81 atoms): 28 s on one shared H100.", "checks of the proposed structures with the learned potential PET-MAD and D3(BJ) (81 atoms): 13 s on 8 vCPUs (AMD EPYC).", "rev-vdW-DF2 single point of a molecule in the DFT code, with a search for lower electronic states (1 atoms): 11 s on 8 vCPUs (AMD EPYC).", "RPBE single point of a molecule in the DFT code, with a search for lower electronic states (1 atoms): 8 s on 8 vCPUs (AMD EPYC).", "HSE06-D3(BJ) single point of a molecule in the DFT code, with a search for lower electronic states (1 atoms): 8 s on 8 vCPUs (AMD EPYC).", "rev-vdW-DF2 single point, with a search for lower electronic states, 3 runs (80 to 81 atoms): 31 to 144 s each on 16 vCPUs (AMD EPYC, Intel Xeon).", "RPBE single point, with a search for lower electronic states, 3 runs (80 to 81 atoms): 24 to 127 s each on 16 vCPUs (AMD EPYC, Intel Xeon).", "HSE06-D3(BJ) single point, with a search for lower electronic states, 2 runs (80 atoms): 13 to 20 s each on one H200.", "rev-vdW-DF2 single points on 3 structures in the DFT code, with a search for lower electronic states (81 atoms): 287 s on 16 vCPUs (AMD EPYC).", "RPBE single points on 3 structures in the DFT code, with a search for lower electronic states (81 atoms): 146 s on 16 vCPUs (AMD EPYC).", "HSE06-D3(BJ) single points on 3 structures in the DFT code, with a search for lower electronic states (81 atoms): 38 s on one H200.", "r²SCAN+rVV10 force constants by finite differences in the DFT code, 10 runs (80 to 81 atoms): 250 to 1,885 s each on 16 vCPUs (AMD EPYC, Intel Xeon).", "r²SCAN+rVV10 force constants by finite differences in the DFT code (1 atoms): 29 s on 8 vCPUs (AMD EPYC).", "HSE06-D3(BJ) single point, with a search for lower electronic states (81 atoms): 537 s on 16 vCPUs (Intel Xeon).", "ωB97M-V single point, with a search for lower electronic states (81 atoms): 1,037 s on 16 vCPUs (AMD EPYC).", "search for open lines to the bond with the learned potential PET-MAD and D3(BJ) (81 atoms): 118 s on 16 vCPUs (Intel Xeon).", "r²SCAN+rVV10 search for a direct attack in the DFT code, with the learned potential PET-MAD choosing the steps, 5 runs (81 atoms): 714 to 6,536 s each on 16 vCPUs (AMD EPYC, Intel Xeon).", "search for an intact product with the learned potential PET-MAD and D3(BJ) (81 atoms): 281 s on 16 vCPUs (AMD EPYC).", "rev-vdW-DF2 single points on 4 structures in the DFT code, with a search for lower electronic states (81 atoms): 720 s on 16 vCPUs (Intel Xeon).", "RPBE single points on 4 structures in the DFT code, with a search for lower electronic states (81 atoms): 401 s on 16 vCPUs (Intel Xeon).", "HSE06-D3(BJ) single points on 4 structures in the DFT code, with a search for lower electronic states (81 atoms): 78 s on one H100.", "single points of a molecule or a capped cluster in HSE06-D3(BJ), ωB97M-V, r²SCAN+rVV10, in a triple-zeta basis, in the DFT code, 6 runs (1 to 26 atoms): 4 to 169 s each on 8 vCPUs (AMD EPYC, Intel Xeon).", "CCSD(T) of a molecule or a capped cluster in a triple-zeta basis, with MP2 in a quadruple-zeta one, in the DFT code, 5 runs (25 to 26 atoms): 434 to 1,111 s each on 32 vCPUs (AMD EPYC, Intel Xeon).", "CCSD(T) of a molecule or a capped cluster in a triple-zeta basis, with MP2 in a quadruple-zeta one, in the DFT code (1 atoms): 3 s on 8 vCPUs (AMD EPYC)."]}